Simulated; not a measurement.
{"formula": "CeAu2Ge2", "space_group": "C2/m", "property": "a calculation that gave no result", "of": {"calculation": "a calculation of field gradients", "settings": {"element": "Au", "spin_orbit": false}}, "method": {"name": "a calculation of field gradients, for the crystal as relaxed in r²SCAN", "program": "dft"}, "notes": ["The remaining notes are on the crystal's structure and ground state.", "r²SCAN leaves the 4f electron of trivalent Ce at the Fermi level, which can make an insulator a metal. A partly filled 4f shell has several states in r²SCAN, and a calculation can end in one that is up to 0.1 eV per atom above the lowest.", "r²SCAN can give a metal moments that are too large, or that the real one lacks, and can choose the wrong order."], "caution": "The crystal's structure or ground state is in some doubt; see the notes after the results.", "structure": {"cell": {"a": 11.29, "b": 4.457, "c": 4.473, "beta": 113.3}, "sites": [["Ce", "2a", 0, 0, 0], ["Au", "4i", 0.2458, 0, 0.7721], ["Ge", "4i", 0.3823, 0, 0.4115]], "relaxed_in": "r²SCAN", "starting_structure": "a calculated one from the Materials Project"}, "ground_state": {"method": "r²SCAN", "program": "dft", "energy_above_hull_meV_per_atom": 0, "magnetic_order": "antiferromagnetic", "kind_of_order_is_decided_in_this_method": false}, "notes_on_the_results": {"notes": ["It was stopped before it finished.", "The remaining notes are on the crystal's structure and ground state.", "The crystal's relaxation began in space group I4/mmm with 5 atoms in the primitive cell, and didn't keep that symmetry.", "The magnetic order is undecided, since the lowest states are too close to rank with confidence."]}, "run_times": {"this_calculation": ["r²SCAN single point with electric field gradients, with its SCF unconverged (20 atoms, 539 k-points, spin-polarised, 800 eV cutoff): 4.7 h on 32 vCPUs (AMD EPYC).", "r²SCAN single point with electric field gradients, unfinished (20 atoms, 539 k-points, spin-polarised, 800 eV cutoff): 5.0 h on 32 vCPUs (AMD EPYC).", "Together these used 311 vCPU-hours."]}}